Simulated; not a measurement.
{"formula": "CoRuF5", "space_group": "C2/c", "property": "band gap", "method": {"name": "HSE06, without phonons or spin–orbit coupling", "program": "dft", "known_error": "In our tests on 44 magnetic insulators of 3d metals, HSE06 missed the measured gap, mostly an edge of absorption, by 0.7 eV on average, and was usually too wide."}, "notes": ["Whether the gap is direct is judged in the zone of the magnetic cell, which is twice as large as the crystal's primitive cell and folds its bands.", "Excitations within a partly filled d shell can absorb light far below this gap.", "An atomic sphere holds only a third to three quarters of a 4d or 5d ion's spin.", "The remaining notes are on the crystal's structure and ground state.", "r²SCAN+U can choose the wrong magnetic order, or give one to a crystal that really has none."], "caution": "The crystal's structure or ground state is in some doubt; see the notes after the results.", "structure": {"cell": {"a": 8.572, "b": 6.304, "c": 7.428, "beta": 114.78}, "sites": [["Co", "4e", 0, 0.4719, 0.25], ["Ru", "4a", 0, 0, 0], ["F", "4e", 0, 0.1315, 0.25], ["F", "8f", 0.0295, 0.3055, 0.961], ["F", "8f", 0.2513, 0.4557, 0.3577]], "relaxed_in": "r²SCAN+U (U = 2.3 eV on Co)", "starting_structure": "a calculated one from the Alexandria database"}, "values": {"band_gap_eV": 2.64, "gap_type": "indirect, but nearly direct", "least_direct_gap_eV": 2.65, "sizes_of_the_largest_moments_within_atomic_spheres_μB": {"Co": 2.62, "Ru": 0.66}}, "ground_state": {"method": "r²SCAN+U", "program": "dft", "energy_above_hull_meV_per_atom": 75, "band_gap_eV": 0.81, "magnetic_order": "antiferromagnetic", "kind_of_order_is_decided_in_this_method": false}, "notes_on_the_results": {"notes": ["The remaining notes are on the crystal's structure and ground state.", "The magnetic order is undecided, since the lowest states are too close to rank with confidence.", "The gap depends on the order: in r²SCAN+U and on the same k-points, another state, with a net moment of 4.0 μB per formula unit, has a gap that is 0.14 eV narrower.", "The ground state leaves out spin–orbit coupling, which is strong on Ru, and can change or remove the moments, and with them the order and any gap."]}, "run_times": {"this_property": ["HSE06 single point with band energies (28 atoms, 24 k-points, bands at 8 k-points, spin-polarised): 2.6 min on 16 vCPUs (AMD EPYC)."]}}